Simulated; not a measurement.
{"step": "HCOOH* → COOH* + H*", "covered_by": "(Cp)*, 4 in the cell, or 2.3 a nm²", "abbreviations": {"Cp": "cyclopentadienyl, C5H5"}, "face": "Mo(110)", "about": "Part of a network of reactions for the thermal atomic layer deposition of Mo on itself. The slab was cut from the crystal at rev-vdW-DF2's lattice (a = 3.149 Å), and is 6.7 Å thick, with its lowest 50% of atoms held. In rev-vdW-DF2's tests of this slab with Cl, CO and an adatom, a finer k-mesh than the energies' moved an energy of adsorption by up to 0.03 eV (1.5%), a wider cell (where the site was the same) by 0.02 eV (0.8%), and more held layers by 0.02 eV (0.9%), where the percentages are of those energies' mean size. ", "method": "Plane-wave PAW DFT in our DFT code. rev-vdW-DF2 made the structures and vibrations, from starts that learned potentials proposed, and r²SCAN+rVV10, optB88-vdW and RPBE are single points on those structures. optB88-vdW is close kin to rev-vdW-DF2, so their agreement shows little. RPBE has no dispersion, so it binds large fragments too weakly, to the slab and to each other. A star marks what is adsorbed. Energies are electronic, with no zero-point energy unless they say so. PET-MAD ran with D3 dispersion. The slab is Mo100, with its lowest 50 atoms held, in a cell of 1.75 nm² by 22.5 Å, with a dipole correction. Its k-mesh is 2×2 shifted for structures and 3×3 for energies, which are extrapolated from a Gaussian smearing of 0.2 eV. Each energy had a search for lower electronic states. rev-vdW-DF2's also tested for a magnet, and the other methods have spin only where it found one. In a bond or a structure the slab's atoms are marked (s) and the layer's (l), and z is from the slab's highest atom under the layer alone. Atoms count as bonded within 1.22 times the sum of their covalent radii plus 0.1 Å, and hollows of different stacking aren't told apart. Wavenumbers are with the slab held still, so by the reduced mass the stretch of a bond to one of its atoms is too low, by up to about half where that atom is much the lighter. The layer is held still too, so the stretch of a heavy atom's bond to one of its light atoms can be several times too low. The layer's copies are spectators, and whatever the equation names is added to them. Every structure has that same count, which stay whole on the slab but are arranged anew, and its energy is taken against the layer alone, as its own search arranged it, which needn't be the lowest way. What is added can squeeze the spectators into the rest of a small cell, which can cost more than on a wide face at this coverage. Only a metal atom that is added, bare or in a complex, may bond to spectators, and not if one of its ligands is their like. Any other bond to one counts as another species, and so as another step. Whether such a layer would form, or last at a process's temperature, isn't tested here. Each reactant and product is at its lowest found, in a cell of its own with the whole layer.", "the_layer_alone_in_rev-vdW-DF2": {"copies_by_their_bonds": {"C to 1 Mo; C to 2 Mo (×4)": 4}}, "search": "The learned potential PET-MAD began 18 scans and 40 guesses with the bonds half made, tried tops in 64 further arrangements of the spectators, and refined the lowest. DFT tried 3 of its lowest paths, and a lower one may exist. Moves between sites, of the spectators too, are taken to be faster than the step.", "known_errors": ["Against 15 barriers of small molecules on Ru, Rh, Ir and NiAl, derived from measurements (three are those of functionals that match molecular beams, one of them RPBE), the mean absolute error was 0.41 eV (46% of the mean size) in rev-vdW-DF2, 0.50 (55%) in r²SCAN+rVV10, 0.35 (39%) in optB88-vdW and 0.16 (18%) in RPBE. On average rev-vdW-DF2 put the 7 from the gas 0.56 eV (77%) too low, the 5 splittings on the surface 0.29 eV (31%) too low and the 3 recombinations 0.28 eV (22%) too high. In rev-vdW-DF2, 29 differences between them of over 0.2 eV (0.87 on average) were 58% off, and 86% had the right sign. So rev-vdW-DF2 missed our pass mark (0.2 eV and 25%, with differences under 50% off and 85% right in sign). RPBE met it. Trends between faces are barely tested. No measured case had a halogen, a precursor or a large ligand, or was on Mo or a silicide.", "That check is of clean faces. Among spectators only two values were checked, water's binding among O on Ru and CO's barrier to burning among O on Rh (with 0.44 of a layer, against the measured 0.5), and the mean absolute error was 0.18 eV (20% of the mean size) in rev-vdW-DF2, 0.33 (37%) in r²SCAN+rVV10, 0.18 (21%) in optB88-vdW and 0.27 (30%) in RPBE. These are too few for a pass.", "A lower arrangement may exist. A fragment that is no step's reactant has seldom had such a start.", "Of 161 random states and tops on covered faces, a search twice as long from another seed found one lower by over 0.1 eV for 29 (18%), by 1.12 eV at most, and only a higher one for 25. It found one for 1 of the 2 that had none.", "In 14 random cases with no spin in the narrower cells, VASP's r²SCAN+rVV10 gave the saddles' heights over their two ends within 0.008 eV of this program's on average (1.0% of their mean size), and 0.04 eV at worst."], "outcome": "The top is a saddle that was converged on DFT's forces, with a negative curvature along its mode. DFT relaxations from its two sides gave the structures before and after it. Those could stop at 0.05 eV/Å, so either may be a shelf and no true minimum.", "top_above_the_reactants_eV": {"covered": {"rev-vdW-DF2": 0.35, "r²SCAN+rVV10": 0.35, "optB88-vdW": 0.43, "RPBE": 0.2, "range": "0.23 eV, 69% of their mean size (0.08 eV without RPBE)"}, "clean": {"rev-vdW-DF2": 0.42, "r²SCAN+rVV10": 0.41, "optB88-vdW": 0.49, "RPBE": 0.29}}, "top_above_the_free_molecule_eV": {"covered": {"rev-vdW-DF2": -1.32, "r²SCAN+rVV10": -1.56, "optB88-vdW": -1.3, "RPBE": -0.14, "range": "1.42 eV, 131% of their mean size (0.26 eV without RPBE)", "signs": "agree"}, "clean": {"rev-vdW-DF2": -1.27, "r²SCAN+rVV10": -1.53, "optB88-vdW": -1.23, "RPBE": -0.38}}, "top_above_the_products_eV": {"covered": {"rev-vdW-DF2": 0.89, "r²SCAN+rVV10": 0.96, "optB88-vdW": 0.9, "RPBE": 0.87, "range": "0.09 eV, 10% of their mean size (0.07 eV without RPBE)"}, "clean": {"rev-vdW-DF2": 0.84, "r²SCAN+rVV10": 0.94, "optB88-vdW": 0.83, "RPBE": 0.79}}, "reaction_energy_eV": {"covered": {"rev-vdW-DF2": -0.54, "r²SCAN+rVV10": -0.61, "optB88-vdW": -0.47, "RPBE": -0.67, "range": "0.20 eV, 35% of their mean size (0.14 eV without RPBE)", "signs": "agree"}, "clean": {"rev-vdW-DF2": -0.42, "r²SCAN+rVV10": -0.53, "optB88-vdW": -0.34, "RPBE": -0.51}}, "rise_of_the_top_from_the_clean_face_eV": {"rev-vdW-DF2": -0.05, "r²SCAN+rVV10": -0.03, "optB88-vdW": -0.07, "RPBE": 0.24, "range": "0.31 eV, of values near zero (0.04 eV without RPBE)", "signs": "differ, but only by RPBE's"}, "rates": {"about": "By transition-state theory, at kT/h over the highest in free energy of the top and the two sides, with no tunnelling, diffusion or count of equivalent paths. Where two fragments meet, a constant is per site, and is to be multiplied by both coverages. The adsorbate's atoms vibrate harmonically on a rigid slab, with imaginary modes and those under 50 cm⁻¹ raised to that, which understates the entropy of what is loosely bound. They leave out the layer's own vibrations and the entropy of its arrangements.", "°C": [200, 300, 400], "forward": {"rev-vdW-DF2_zero_point_change_to_the_top_eV": -0.14, "rev-vdW-DF2_prefactor_over_the_top_at_300_°C_per_s": "1.9e+13", "log10_rate_constant_per_s": {"rev-vdW-DF2": [11.0, 11.5, 11.8], "r²SCAN+rVV10": [11.0, 11.4, 11.8], "optB88-vdW": [10.1, 10.8, 11.2], "RPBE": [12.6, 12.8, 12.9], "range": [2.5, 2.0, 1.7], "range_without_RPBE": [0.9, 0.7, 0.6]}}, "backward": {"rev-vdW-DF2_zero_point_change_to_the_top_eV": -0.01, "rev-vdW-DF2_prefactor_over_the_top_at_300_°C_per_s": "8.0e+12", "log10_rate_constant_per_s": {"rev-vdW-DF2": [3.5, 5.2, 6.4], "r²SCAN+rVV10": [2.7, 4.5, 5.8], "optB88-vdW": [3.4, 5.1, 6.3], "RPBE": [3.7, 5.4, 6.5], "range": [1.0, 0.9, 0.7], "range_without_RPBE": [0.8, 0.7, 0.6]}}, "from_the_gas": {"about": "Of an ideal gas that is trapped at every collision, and then either leaves or takes this step, on 15 sites a nm². It assumes a free way to where the path begins, which may be a ready hole in the layer, so the real chance may be orders of magnitude lower.", "collisions_per_site_and_s_at_10_Pa": [12000.0, 11000.0, 10000.0], "log10_chance_per_collision_if_the_way_in_is_free": {"rev-vdW-DF2": [0.0, 0.0, 0.0], "r²SCAN+rVV10": [0.0, 0.0, 0.0], "optB88-vdW": [0.0, 0.0, 0.0], "RPBE": [-1.9, -2.2, -2.5], "range": [1.9, 2.2, 2.5], "range_without_RPBE": [0.0, 0.0, 0.0]}}}, "in_rev-vdW-DF2": {"apart": {"HCOOH*": "O to 2 Mo; C to 1 Mo; O to 1 Mo", "H*": "H to 3 Mo", "COOH*": "O to 2 Mo; C to 2 Mo"}, "along_the_path": {"before": {"eV_against_the_top_on_the_structures_mesh": -0.03, "parting_C2–H3_Å": 1.24, "bonded": "O to 2 Mo; C to 2 Mo; H to 1 Mo"}, "top": {"eV_against_the_top_on_the_structures_mesh": 0.0, "parting_C2–H3_Å": 1.44, "bonded": "O to 2 Mo; C to 2 Mo; H to 1 Mo"}, "after": {"eV_against_the_top_on_the_structures_mesh": -0.67, "parting_C2–H3_Å": 2.56, "bonded": "O to 2 Mo; C to 3 Mo; H to 2 Mo"}}, "at_the_top": {"bonds_to_the_slab_Å": {"O1–Mo(s)": [2.24, 2.25], "C2–Mo(s)": [2.14, 2.52], "H3–Mo(s)": [1.82]}, "own_bonds_Å": {"O1–C2": 1.36, "C2–O4": 1.38, "O4–H5": 0.98}, "bader_charge_e": -1.05, "bader_charges_e": {"O1": -1.13, "C2": 0.75, "H3": -0.14, "O4": -1.07, "H5": 0.55}, "work_function_eV": {"the_layer_alone": 3.47, "with_it": 3.49}, "wavenumbers_cm-1": "608i 106 152 225 250 348 402 512 629 799 973 1074 1268 1642 3518", "to_the_nearest_spectators_Å": ["H3–H(l) 2.47", "O4–H(l) 2.68", "O1–C(l) 2.98"], "structure_Å": "O1 0.00 0.00 1.75; C2 1.34 0.17 1.63; H3 1.53 1.59 1.65; O4 2.03 -0.32 2.73; H5 1.35 -0.57 3.40; Mo(s) -0.90 1.28 0.16; Mo(s) 0.19 -1.24 -0.11; Mo(s) 2.03 1.26 -0.07; H(l) 3.25 3.05 2.66; H(l) 1.72 -2.98 2.64; C(l) -2.54 1.53 1.94"}}, "notes": ["Some of the clean face's values are from a cell of another width."], "doubts": ["The barrier to getting through the layer from the gas has no estimate here, and may be what limits this step."], "run_times": ["a search for a fragment's layers with the learned potential PET-MAD (190 atoms): 2,971 s on 16 vCPUs (AMD EPYC).", "anneals by molecular dynamics, and relaxations with a learned potential, and not DFT (140 atoms): 164 s on one shared H100.", "relaxations with a learned potential, and not DFT (140 atoms): 1 s on one shared H100.", "rev-vdW-DF2 relaxation of a slab in our DFT code, 4 runs (140 atoms): 162 to 389 s each on 16 vCPUs (AMD EPYC).", "rev-vdW-DF2 single point on a slab in our DFT code, with a search for lower electronic states, 4 runs (140 to 145 atoms): 57 to 951 s each on 16 vCPUs (AMD EPYC).", "a search for a fragment's poses with the learned potential PET-MAD (105 atoms): 440 s on 16 vCPUs (AMD EPYC).", "a search for a step's saddles with the learned potential PET-MAD, 2 runs (105 to 145 atoms): 1,459 to 1,678 s each on 16 vCPUs (AMD EPYC).", "a search for a fragment's poses among spectators with the learned potential PET-MAD (145 atoms): 717 s on 16 vCPUs (Intel Xeon).", "rev-vdW-DF2 search for a saddle and its ends in our DFT code, with the learned potential PET-MAD choosing the steps (145 atoms): 2,230 s on 16 vCPUs (Intel Xeon).", "r²SCAN+rVV10 single point on a slab in our DFT code, with a search for lower electronic states, 2 runs (140 to 145 atoms): 541 to 674 s each on 16 vCPUs (Intel Xeon).", "optB88-vdW single point on a slab in our DFT code, with a search for lower electronic states, 2 runs (140 to 145 atoms): 139 to 158 s each on 16 vCPUs (AMD EPYC).", "RPBE single point on a slab in our DFT code, with a search for lower electronic states, 2 runs (140 to 145 atoms): 90 to 93 s each on 16 vCPUs (AMD EPYC).", "rev-vdW-DF2 force constants of an adsorbate by finite differences in our DFT code (145 atoms): 1,588 s on 16 vCPUs (Intel Xeon)."]}